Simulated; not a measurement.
{"formula": "Ba3V2O8", "space_group": "R-3m", "property": "the electronic and static permittivities, Born charges and optical vibrations at Γ", "method": {"name": "the dielectric response, starting from the crystal as relaxed in HSEsol", "program": "our DFT code", "run_in": "HSEsol", "as_run": ["Our DFT code calculated the response to a field and the vibrations at Γ by perturbation theory in HSEsol, for the relaxed crystal. The force constants come from a coarser k-mesh than usual, and are corrected by the change that r²SCAN shows between the two."], "by_quantity": ["birefringence: HSEsol, of the electrons alone, at long wavelengths; in size", "refractive index: HSEsol, of the electrons alone, at long wavelengths"], "in_general": "Perturbation theory gives the electronic permittivity and, except in most magnets, the Born charges. Where it can't take the ground state's functional, another stands in. Harmonic vibrations give the ions' part. Against measurements, r²SCAN's electronic permittivity was typically 5% off (HSE06's 2%), at worst 31% high or 66% low, and the top frequency 3%. Across 120 crystals, r²SCAN's static permittivity was typically 4% off below 20, and 21% above. Our DFT code gives the electrons' response and force constants. A repeat uses VASP. Our own scripts take slopes where runs give only forces or Berry phases, impose symmetry and sum rules, find the modes, and apply Gonze and Lee's formulas."}, "notes": ["Our DFT code calculated the response to a field and the vibrations at Γ by perturbation theory in HSEsol, for the relaxed crystal. The force constants come from a coarser k-mesh than usual, and are corrected by the change that r²SCAN shows between the two."], "values": {"electronic_permittivity": 3.61, "static_permittivity": 22.0, "refractive_index": 1.9, "birefringence": 0.015, "lowest_optical_vibration_at_Γ_in_cm⁻¹": 36, "highest_vibration_at_Γ_without_the_longitudinal_shift_in_cm⁻¹": 912, "highest_vibration_at_Γ_with_the_longitudinal_shift_in_cm⁻¹": 974}, "structure": {"cell": {"a": 5.722, "c": 21.072}, "sites": [["Ba", "3a", 0, 0, 0], ["Ba", "6c", 0, 0, 0.2048], ["V", "6c", 0, 0, 0.4071], ["O", "6c", 0, 0, 0.3276], ["O", "18h", 0.1611, 0.8389, 0.5657]], "relaxed_in": "HSEsol", "starting_structure": "a measured one from the Crystallography Open Database"}, "notes_on_the_results": {"notes": ["Electronic permittivity ε∞, with the ions held: 3.59 in the plane of a and b and 3.65 along c, with a mean of 3.61. Well below the gap and above the vibrations, the mean gives a refractive index of 1.900, and the birefringence is 0.015, with the higher index for a field along c.", "Born charges in e, as means over directions: Ba1 +2.76, Ba2 +3.03 (principal values +2.82, +2.82 and +3.47), V +3.60, O1 −1.88 (principal values −3.64, −1.00 and −1.00), O2 −2.04 (principal values −3.45, −1.35 and −1.33).", "Static permittivity, with the ions free and the cell held: 27.9 in the plane of a and b and 10.2 along c, with a mean of 22.0. Of the 18.4 that the ions add to the mean, 8.90 comes from the vibration at 36 cm⁻¹ (kinetic energy 66% Ba and 32% O), 5.60 from that at 104 cm⁻¹ (52% Ba, 36% O and 12% V) and 1.77 from that at 167 cm⁻¹ (36% Ba, 34% O and 30% V). The polar vibrations' mean frequency, weighted by what each adds and taken over inverse squares, is 49 cm⁻¹.", "Optical vibrations at Γ, without the longitudinal shift, run from 36 to 912 cm⁻¹, and number 36. The lowest one's kinetic energy is 66% Ba and 32% O, and the highest one's 95% O. With the field that a long polar wave brings, the highest frequency in any direction is 974 cm⁻¹, and that vibration's kinetic energy is 73% O and 27% V."]}, "run_times": {"this_calculation": ["Our DFT code, HSEsol DFPT Γ-point phonons with their ground state (13 atoms, 25 k-points): 6.5 min on 16 vCPUs (AMD EPYC).", "Our DFT code, r²SCAN DFPT Γ-point phonons with their ground state, 2 runs (13 atoms): 7 s (25 k-points) and 11 s (4×4×4 k-mesh) on 16 vCPUs (AMD EPYC).", "Our DFT code, HSEsol single point (13 atoms, 16 k-points): 24 s on 16 vCPUs (Intel Xeon).", "Our DFT code, HSEsol DFPT permittivity and Born charges with their ground state (13 atoms, 16 k-points): 66 s on 16 vCPUs (AMD EPYC).", "Together these used 2.2 vCPU-hours."]}}